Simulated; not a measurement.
{"material": "amorphous SiO₂/largely crystalline HfO₂ with an oxide layer of 75% Lu and 25% Ge", "family": "dipole layers between amorphous silica and largely crystalline hafnia", "design": {"dopant": "Ge", "codopant": "Lu", "share": 75}, "added_cations_1e14_per_cm2": {"Ge": 1.81, "Lu": 5.44}, "method": "Learned potentials made this structure. NEP89 quenched the two films, and PET-MAD relaxed them, and then, with every mass set to 25 u, melted the middle of the stack at 5000 K, held it at 3200 K for 4.5 ps, cooled it to 1400 K in 9 ps and then to 100 K, and relaxed it. r²SCAN at 500 eV (PAW, Γ point, dipole correction) then relaxed it for up to 12 steps, towards 0.12 eV/Å. Atoms tagged 0 stayed where the potentials put them, and those tagged 2 moved as one body. The undoped stacks' and crystalline oxides' values were calculated beforehand in the DFT code, with the same PAW files. A threshold shift is the vacuum step of a blank, which is the same stack with a layer of HfO₂, less this stack's.", "check_against_measurements": "This method missed its check: for six elements, differences between mean shifts were 0.32 V off, where 0.25 was allowed and predicting no change gives 0.44. That supports a large change's direction, and not its size. The other quantities are unchecked. No measured shift was compared for Ge. No measured shift was compared for Lu.", "limits": "There is no silicon channel, gate metal or fixed charge, and the layer was put at the interface by hand. The potentials have no explicit long-range electrostatics. PET-MAD's energies favour large dipoles more than r²SCAN's do, so it probably exaggerates differences between layers. The slab's free faces can set its gap. The melt's height is fixed by an assumed volume for each oxide, which the added thickness mostly repeats.", "note": "This is one small glass. Its step scatters from glass to glass by 0.6 to 1.2 V, depending on the layer, so only the mean of many is a prediction. A state's shares are as the DFT code divides it among the atoms, and another division would give other shares.", "zero_of_the_shifts": "The blank only adds HfO₂ to HfO₂, which should shift nothing, yet its vacuum step lies 0.26 ± 0.05 V from that of the stack with no layer, for an unknown cause. So the zero of these shifts is unsure by about that much, and those from the blank were mostly more negative than the measured ones. This layer's mean shift is negative from the blank and positive from the stack with no layer, so the calculation doesn't show which way it moves a threshold.", "threshold_shift_of_all_cells_V": {"mean": -0.256, "standard_error": 0.082, "cells": 127, "mean_from_the_stack_with_no_layer": 0.015}, "r2SCAN": {"vacuum_step_hafnia_less_silica_eV": -0.432, "slab_gap_eV": 3.634, "highest_filled_state_shares": {"O": 0.95, "Si": 0.0, "Hf": 0.04, "Lu": 0.0, "Ge": 0.01}, "lowest_empty_state_shares": {"O": 0.62, "Si": 0.11, "Hf": 0.06, "Lu": 0.08, "Ge": 0.13}, "threshold_shift_V": -1.571, "largest_force_left_eV_per_angstrom": 0.1, "dopants": {"Ge": {"effective_coordination_number": 4.91, "oxygen_bond_angstrom": 1.829, "share_of_its_oxygens_on_Si": 0.4, "share_of_its_oxygens_on_Hf": 0.7}, "Lu": {"effective_coordination_number": 5.28, "oxygen_bond_angstrom": 2.223, "share_of_its_oxygens_on_Si": 0.46, "share_of_its_oxygens_on_Hf": 0.71}}, "Si_O_Si_bridges": 39, "oxygens_on_one_Si": 18, "O_O_bonds": 0}, "structure_from_the_learned_potentials": {"cell_angstrom": [10.5, 10.5, 30.0], "elements": "O O Si O Si Si Si O O O O Si O O O O O O O Si O Si O Si O Si Si O O Si O Si O O O O O Si O O Si O Si Si O O Si O O O O Si Si O O O Si O Si O O O O O O O O Si O Si Si O Hf O O Hf O Hf O O Hf O Hf O O O O O Hf Hf O O Hf O O O O Hf O O Hf O O O O O O O Hf Hf O O O O Hf O Hf O Hf Hf O O Hf Hf Hf O O Hf O O Hf O Hf O O O O Hf O Hf O O O O Lu O Lu O Lu Ge Lu O Ge Lu O O O O O O O Lu O O O", "tags": "011100011011011010010101011011011011110001000101111110110001100010011101221111111222212112211211212112111122122121222221122211212222211122112121111111111111111111111", "positions_angstrom": [[1.367, 3.552, 9.394], [9.127, 5.46, 11.852], [8.408, 4.816, 10.526], [7.098, 3.678, 18.758], [2.68, 0.043, 7.599], [1.785, 3.06, 7.898], [7.221, 2.867, 6.283], [8.0, 9.657, 16.224], [0.192, 1.421, 10.351], [1.906, 1.447, 7.831], [9.061, 10.09, 11.281], [3.897, 6.69, 11.871], [5.672, 4.278, 8.986], [3.952, 8.708, 16.505], [2.486, 6.323, 12.532], [3.459, 10.0, 8.945], [1.417, 5.412, 16.901], [0.466, 3.497, 6.973], [2.461, 7.602, 8.925], [10.308, 10.268, 17.525], [6.526, 1.433, 5.882], [8.281, 8.699, 15.036], [8.234, 2.994, 7.635], [7.477, 9.882, 10.956], [9.153, 5.465, 6.905], [5.503, 4.154, 10.626], [5.729, 2.126, 15.37], [6.089, 9.77, 7.116], [6.562, 0.575, 11.595], [1.57, 1.92, 14.944], [8.081, 5.749, 9.224], [0.102, 10.376, 10.797], [9.381, 3.606, 10.138], [5.876, 3.805, 6.496], [0.904, 3.588, 11.926], [7.302, 6.377, 13.356], [4.592, 5.416, 11.15], [0.344, 3.024, 10.519], [10.291, 7.312, 8.218], [7.688, 7.738, 7.693], [4.943, 3.433, 7.807], [9.37, 1.107, 17.271], [8.811, 6.591, 8.026], [9.366, 3.856, 6.753], [3.839, 0.305, 6.451], [3.8, 8.075, 11.035], [5.399, 0.698, 6.848], [2.43, 9.427, 13.966], [1.264, 7.495, 15.102], [6.921, 8.43, 11.548], [7.298, 2.108, 15.821], [8.652, 5.421, 13.428], [6.53, 7.742, 12.957], [5.242, 8.067, 8.906], [7.008, 4.321, 11.159], [8.946, 1.865, 20.354], [3.756, 8.474, 9.477], [8.5, 3.417, 5.363], [6.584, 8.789, 8.283], [4.984, 2.729, 11.259], [10.127, 5.739, 14.12], [1.533, 9.385, 7.303], [3.312, 3.668, 7.596], [7.314, 9.8, 9.332], [5.526, 1.851, 13.749], [0.505, 9.265, 9.695], [5.182, 1.82, 8.038], [2.546, 0.153, 12.847], [0.882, 0.489, 15.362], [5.282, 1.4, 12.204], [1.046, 8.33, 8.481], [1.256, 10.269, 11.943], [8.491, 9.76, 23.102], [4.993, 0.695, 24.629], [8.829, 4.941, 16.842], [8.225, 5.283, 18.9], [2.753, 4.886, 14.675], [3.293, 4.324, 16.543], [6.904, 8.775, 14.118], [9.61, 9.071, 14.081], [3.295, 3.07, 20.393], [10.239, 5.627, 22.821], [1.487, 4.508, 23.106], [3.241, 0.372, 22.818], [3.24, 5.619, 22.811], [8.371, 4.354, 20.945], [10.241, 0.377, 22.81], [4.526, 6.102, 16.366], [1.286, 4.866, 13.386], [6.741, 7.095, 24.203], [1.489, 0.694, 24.631], [10.243, 6.898, 18.417], [10.314, 6.634, 16.435], [1.487, 3.136, 24.58], [2.987, 7.071, 18.694], [2.593, 2.351, 16.136], [4.986, 3.137, 24.584], [10.242, 3.34, 20.586], [3.239, 3.093, 22.624], [8.447, 7.166, 15.602], [6.698, 2.812, 20.514], [8.488, 5.947, 24.637], [1.461, 9.525, 20.967], [1.288, 7.067, 20.532], [8.24, 6.965, 20.194], [1.638, 4.488, 20.897], [10.24, 8.35, 22.624], [6.74, 8.348, 22.62], [4.919, 7.571, 17.979], [10.241, 7.097, 24.208], [4.99, 5.946, 24.626], [5.042, 7.292, 20.099], [10.241, 3.101, 22.623], [10.209, 4.459, 18.974], [3.241, 7.092, 24.199], [3.24, 8.345, 22.615], [10.242, 1.844, 24.204], [6.742, 0.376, 22.812], [6.741, 1.842, 24.208], [1.512, 5.626, 19.048], [6.442, 1.003, 19.414], [8.492, 0.694, 24.63], [1.49, 9.759, 23.102], [3.241, 1.842, 24.208], [9.979, 8.006, 20.302], [5.05, 4.145, 20.9], [8.49, 8.389, 24.576], [3.086, 8.212, 20.434], [4.99, 8.387, 24.573], [8.492, 3.136, 24.578], [4.99, 4.504, 23.105], [6.741, 5.623, 22.814], [8.491, 4.511, 23.108], [4.796, 1.736, 21.11], [6.372, 8.995, 18.536], [8.565, 9.439, 21.026], [1.493, 8.387, 24.574], [4.992, 9.758, 23.102], [6.67, 6.295, 17.875], [6.733, 8.398, 20.418], [1.492, 5.946, 24.632], [5.197, 3.631, 15.804], [6.735, 3.097, 22.627], [9.723, 9.474, 18.858], [3.191, 0.302, 17.257], [4.0, 0.346, 12.136], [3.39, 7.385, 14.982], [0.48, 3.099, 14.716], [0.054, 0.451, 20.249], [0.72, 9.216, 14.835], [6.759, 5.376, 15.972], [5.078, 9.616, 21.047], [4.777, 0.478, 19.861], [9.179, 2.998, 15.978], [3.768, 1.646, 18.865], [5.152, 0.944, 16.325], [1.35, 2.062, 20.424], [3.75, 9.618, 19.035], [0.061, 8.949, 16.539], [2.353, 1.601, 13.562], [3.02, 4.23, 18.601], [7.136, 0.506, 17.438], [1.208, 0.299, 18.124], [8.078, 4.229, 14.346], [4.922, 7.256, 13.113]]}, "structure_after_r2SCAN": {"cell_angstrom": [10.5, 10.5, 30.0], "elements": "O O Si O Si Si Si O O O O Si O O O O O O O Si O Si O Si O Si Si O O Si O Si O O O O O Si O O Si O Si Si O O Si O O O O Si Si O O O Si O Si O O O O O O O O Si O Si Si O Hf O O Hf O Hf O O Hf O Hf O O O O O Hf Hf O O Hf O O O O Hf O O Hf O O O O O O O Hf Hf O O O O Hf O Hf O Hf Hf O O Hf Hf Hf O O Hf O O Hf O Hf O O O O Hf O Hf O O O O Lu O Lu O Lu Ge Lu O Ge Lu O O O O O O O Lu O O O", "tags": "011100011011011010010101011011011011110001000101111110110001100010011101221111111222212112211211212112111122122121222221122211212222211122112121111111111111111111111", "positions_angstrom": [[1.367, 3.552, 9.394], [9.158, 5.551, 11.8], [8.429, 4.836, 10.53], [7.25, 3.939, 18.648], [2.68, 0.043, 7.599], [1.785, 3.06, 7.898], [7.221, 2.867, 6.283], [8.158, 9.815, 16.094], [0.184, 1.438, 10.334], [1.906, 1.447, 7.831], [9.093, 10.097, 11.266], [3.952, 6.739, 11.861], [5.672, 4.278, 8.986], [4.095, 8.847, 16.436], [2.528, 6.352, 12.449], [3.459, 10.0, 8.945], [1.581, 5.603, 16.82], [0.466, 3.497, 6.973], [2.461, 7.602, 8.925], [10.462, 10.432, 17.414], [6.526, 1.433, 5.882], [8.41, 8.828, 14.924], [8.234, 2.994, 7.635], [7.509, 9.917, 10.943], [9.153, 5.465, 6.905], [5.535, 4.189, 10.626], [5.867, 2.243, 15.31], [6.089, 9.77, 7.116], [6.635, 0.643, 11.563], [1.695, 2.025, 14.877], [8.081, 5.749, 9.224], [0.132, 10.395, 10.793], [9.393, 3.626, 10.136], [5.876, 3.805, 6.496], [0.908, 3.624, 11.916], [7.358, 6.447, 13.315], [4.669, 5.485, 11.13], [0.349, 3.037, 10.53], [10.291, 7.312, 8.218], [7.688, 7.738, 7.693], [4.943, 3.433, 7.807], [9.523, 1.268, 17.166], [8.811, 6.591, 8.026], [9.366, 3.856, 6.753], [3.839, 0.305, 6.451], [3.824, 8.128, 11.035], [5.399, 0.698, 6.848], [2.543, 9.532, 13.915], [1.354, 7.602, 15.0], [6.931, 8.469, 11.506], [7.432, 2.254, 15.758], [8.737, 5.529, 13.391], [6.581, 7.807, 12.934], [5.242, 8.067, 8.906], [7.039, 4.33, 11.161], [9.134, 2.1, 20.227], [3.756, 8.474, 9.477], [8.5, 3.417, 5.363], [6.584, 8.789, 8.283], [4.998, 2.774, 11.24], [10.229, 5.845, 14.035], [1.533, 9.385, 7.303], [3.312, 3.668, 7.596], [7.314, 9.8, 9.332], [5.626, 1.93, 13.705], [0.505, 9.265, 9.695], [5.182, 1.82, 8.038], [2.629, 0.235, 12.787], [0.984, 0.61, 15.275], [5.353, 1.457, 12.177], [1.046, 8.33, 8.481], [1.337, 10.33, 11.891], [8.669, 10.019, 23.0], [5.171, 0.955, 24.527], [8.99, 5.131, 16.776], [8.411, 5.522, 18.844], [2.864, 4.99, 14.611], [3.432, 4.446, 16.471], [7.004, 8.876, 14.04], [9.734, 9.204, 13.971], [3.449, 3.287, 20.299], [10.416, 5.887, 22.718], [1.664, 4.768, 23.004], [3.419, 0.631, 22.715], [3.417, 5.878, 22.709], [8.547, 4.602, 20.835], [10.419, 0.636, 22.707], [4.672, 6.216, 16.319], [1.36, 4.922, 13.36], [6.918, 7.354, 24.1], [1.666, 0.953, 24.528], [10.366, 7.092, 18.351], [10.436, 6.766, 16.381], [1.664, 3.395, 24.478], [3.17, 7.266, 18.635], [2.736, 2.461, 16.046], [5.163, 3.397, 24.482], [10.415, 3.565, 20.488], [3.416, 3.353, 22.522], [8.585, 7.301, 15.478], [6.83, 3.075, 20.408], [8.666, 6.207, 24.534], [1.644, 9.767, 20.862], [1.443, 7.301, 20.438], [8.39, 7.21, 20.122], [1.808, 4.725, 20.799], [10.417, 8.61, 22.521], [6.917, 8.608, 22.517], [5.101, 7.742, 17.924], [10.418, 7.357, 24.106], [5.168, 6.205, 24.523], [5.231, 7.535, 20.022], [10.419, 3.36, 22.52], [10.388, 4.666, 18.87], [3.418, 7.352, 24.096], [3.418, 8.604, 22.513], [10.419, 2.103, 24.102], [6.919, 0.636, 22.71], [6.919, 2.101, 24.105], [1.683, 5.843, 18.967], [6.609, 1.245, 19.326], [8.669, 0.954, 24.528], [1.668, 10.018, 22.999], [3.418, 2.102, 24.106], [10.138, 8.226, 20.22], [5.213, 4.396, 20.776], [8.667, 8.649, 24.473], [3.24, 8.444, 20.353], [5.167, 8.646, 24.471], [8.67, 3.395, 24.475], [5.167, 4.764, 23.003], [6.919, 5.883, 22.712], [8.668, 4.77, 23.005], [4.96, 1.986, 21.015], [6.539, 9.207, 18.432], [8.744, 9.691, 20.924], [1.67, 8.647, 24.472], [5.169, 10.018, 22.999], [6.848, 6.524, 17.791], [6.912, 8.655, 20.34], [1.67, 6.206, 24.529], [5.318, 3.742, 15.727], [6.913, 3.356, 22.524], [9.858, 9.675, 18.75], [3.354, 0.446, 17.177], [4.089, 0.396, 12.09], [3.482, 7.489, 14.972], [0.616, 3.222, 14.675], [0.217, 0.669, 20.131], [0.833, 9.327, 14.754], [6.877, 5.49, 15.949], [5.263, 9.875, 20.95], [4.944, 0.72, 19.766], [9.31, 3.154, 15.941], [3.914, 1.853, 18.768], [5.309, 1.062, 16.272], [1.518, 2.286, 20.322], [3.924, 9.823, 18.955], [0.209, 9.089, 16.461], [2.449, 1.701, 13.476], [3.168, 4.425, 18.512], [7.294, 0.621, 17.372], [1.36, 0.467, 18.016], [8.194, 4.338, 14.318], [4.974, 7.322, 13.095]]}, "run_times": ["melt and quench of 2 cells with the learned potential PET-MAD, 64 runs (165 atoms): 2,014 to 6,081 s each on 4 vCPUs (AMD EPYC, Intel Xeon).", "r²SCAN relaxation, 128 runs (165 atoms): 111 to 1,196 s each on 16 vCPUs (AMD EPYC, Intel Xeon).", "HSE06 single point, 4 runs (165 atoms): 721 to 975 s each on 16 vCPUs (AMD EPYC, Intel Xeon)."]}